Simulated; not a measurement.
{"formula": "PtAuSn6", "space_group": "C2/m", "property": "plasma frequency and Fermi velocity", "method": {"name": "r²SCAN", "program": "The DFT code and BoltzTraP2 26.3.1", "known_error": "In our tests on 28 metals, its plasma frequencies missed the measured ones by 13% in the median and were mostly too high, most of all in the magnets Fe and FeSn, at 1.7 and 2.6 times the measured."}, "notes": ["BoltzTraP2 interpolated the bands from 7430 irreducible k-points. The sums over the Fermi surface are at 300 K, without spin–orbit coupling. The plasma frequency is Drude's, unscreened. All electrons are taken to have one mean free path λ, which isn't calculated. Correlations that make electrons heavier are left out.", "The remaining notes are on the crystal's structure and ground state.", "r²SCAN puts grey tin, the reference for Sn, about 0.1 eV per atom too far below white tin, the metal (against the real difference in Mehl et al., arXiv:2010.07168). So a metal's formation energy can be about 0.1 eV too high for each Sn atom, as our fit to measured intermetallics also finds, with a wide scatter. That changes its energy above the hull only where elemental Sn is a competing phase."], "values": {"plasma_frequency_eV": 3.42, "rms_fermi_velocity_1e5_m_per_s": 4.98, "resistivity_times_mean_free_path_1e-16_ohm_m2": 22.9, "lowest_plasma_frequency_eV": 3.08, "highest_plasma_frequency_eV": 3.74, "resistivity_times_mean_free_path_along_best_axis_1e-16_ohm_m2": 19.9, "resistivity_times_mean_free_path_along_worst_axis_1e-16_ohm_m2": 27.1}, "structure": {"cell": {"a": 13.33, "b": 9.527, "c": 9.543, "beta": 134.22}, "sites": [["Pt", "4e", 0.25, 0.25, 0], ["Au", "4f", 0.25, 0.25, 0.5], ["Sn", "4i", 0.1427, 0, 0.4937], ["Sn", "4i", 0.1698, 0, 0.8264], ["Sn", "8j", 0.007, 0.3456, 0.6639], ["Sn", "8j", 0.1539, 0.157, 0.1512]], "relaxed_in": "r²SCAN", "starting_structure": "a calculated one from the Alexandria database"}, "ground_state": {"method": "r²SCAN", "program": "dft", "energy_above_hull_meV_per_atom": 60, "magnetic_order": "none"}, "notes_on_the_results": {"notes": ["The plasma frequency is 3.74 eV at 3° from a, 3.41 along b and 3.08 at 3° from the normal to the ab plane, with a root mean square of 3.42. On their own k-mesh, these sums have 0.49 states per eV and atom at the Fermi level.", "The resistivity times λ is 19.9 × 10⁻¹⁶ Ω m² along a, 22.7 along b and 27.1 normal to the ab plane, with a harmonic mean of 22.9."]}, "run_times": {"this_property": ["r²SCAN single point with band energies, 19 runs (16 atoms, 105 k-points): from 24 s (bands at 55 k-points) to 3.5 min (bands at 1,062 k-points) on 16 vCPUs, summing to 38 min.", "BoltzTraP2, band interpolation and Boltzmann transport, 5 runs (16 atoms, 8 bands): from 2 s (55 irreducible k-points) to 28 s (2,796 irreducible k-points) on 4 vCPUs (AMD EPYC), summing to 41 s.", "BoltzTraP2, band interpolation and Boltzmann transport (16 atoms, 8 bands, 7,430 irreducible k-points): 2.1 min on 32 vCPUs (Intel Xeon).", "Together these used 11 vCPU-hours."]}}